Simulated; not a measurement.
{"formula": "SrLaMgRuO6", "space_group": "Pc", "property": "magnetic ordering temperature, exchange couplings and magnons", "method": {"name": "r²SCAN linear response, with a classical Monte Carlo", "program": "The DFT code and UppASD 6.0.2"}, "notes": ["The spins are turned slightly, with all the electrons free to relax, and the energy is mapped on E = −Σ J e·e over pairs of unit vectors, so a positive J favours parallel spins.", "The magnons are from linear spin-wave theory without anisotropy.", "The Curie–Weiss temperature is much rougher than an ordering temperature, and can have the wrong sign where couplings compete.", "A coupling's neighbours are the number of such pairs that an atom of its first site has, on average.", "With the same couplings, quantum spins S would have mean-field and Curie–Weiss temperatures (S + 1)/S times as large as these classical ones.", "An element's sites are numbered as they come in the structure.", "The remaining notes are on the crystal's structure and ground state.", "r²SCAN can choose the wrong magnetic order, or give one to a crystal that really has none."], "caution": "Some of these results are doubtful; see the notes after them.", "values": {"neel_temperature_K": 32, "mean_field_temperature_K": 63, "curie_weiss_temperature_K": -158, "model_keeps_the_order": true, "magnon_bandwidth_meV": 15, "fastest_magnon_speed_km_per_s": 9.3, "slowest_magnon_speed_km_per_s": 1.7, "mean_spins_with_what_they_induce_μB": {"Ru": 2.94}, "chief_couplings": [{"pair": "Ru–Ru", "distance_Å": 5.57, "neighbours": 12, "spins": "67% opposed", "J_meV": {"from": -4.54, "to": -2.58}}, {"pair": "Ru–Ru", "distance_Å": 7.87, "neighbours": 2, "spins": "opposed", "J_meV": 0.13}, {"pair": "Ru–Ru", "distance_Å": 7.89, "neighbours": 4, "spins": "parallel", "J_meV": 0.07}]}, "structure": {"cell": {"a": 5.578, "b": 5.581, "c": 9.638, "beta": 125.26}, "sites": [["Sr", "2a", 0, 0.2258, 0], ["La", "2a", 0.4902, 0.2804, 0.5006], ["Mg", "2a", 0.7459, 0.2472, 0.2502], ["Ru", "2a", 0.2462, 0.2494, 0.75], ["O", "2a", 0.0103, 0.4689, 0.7818], ["O", "2a", 0.0745, 0.0278, 0.2865], ["O", "2a", 0.4304, 0.4816, 0.2159], ["O", "2a", 0.485, 0.0398, 0.713], ["O", "2a", 0.5471, 0.2641, 0.9928], ["O", "2a", 0.9294, 0.2413, 0.5064]], "relaxed_in": "r²SCAN", "starting_structure": "a calculated one from the Materials Project"}, "ground_state": {"method": "r²SCAN", "program": "dft", "energy_above_hull_meV_per_atom": 0, "magnetic_order": "antiferromagnetic"}, "notes_on_the_results": {"notes": ["In this calculation it is an insulator. The moments on O1 (0.15 μB), O2 (0.13 μB), O3 (0.13 μB), O4 (0.14 μB), O5 (0.15 μB) and O6 (0.13 μB) count as induced, and not as spins. Induced moments are by Hirshfeld's partitioning.", "All of one atom's couplings add up to: Ru +16.3 meV. In such a sum each counts as positive where it favours this order. The model fades them out between 7 and 14 Å, and each sum is of the faded ones, though the chief couplings are given whole. In the model, parallel spins lie 29 meV per spin above this order, with the structure held.", "In the model this order is stable against every small turn, so no spiral, canting or other order lies lower.", "In one direction its order has next to no stiffness, since its layers or chains are hardly coupled or since couplings cancel, and a lone layer or chain of such spins never quite orders. So the Monte Carlo's figure is only an estimate: the temperature at which the order spreads across the finite sample that was simulated, or across one of its layers. Whether and where the real crystal orders would depend on its anisotropy and on quantum fluctuations, which are left out. Couplings that oppose this order cancel 44% of those that favour it. The Monte Carlo's figure is sensitive to errors in that share.", "The response is on a k-mesh of 45 points, with a smearing of 0.05 eV.", "Moments on 4d and 5d elements, here Ru, often shrink when they're turned far, which this model leaves out.", "The remaining notes are on the crystal's structure and ground state.", "Without a U, the gap in r²SCAN of a compound with moments on an open d shell can be several times too narrow.", "The ground state leaves out spin–orbit coupling, which is strong on Ru, and can change or remove the moments, and with them the order and any gap."]}, "run_times": {"this_property": ["r²SCAN single point (40 atoms, 32 k-points, spin-polarised, light settings): 33 s on 16 vCPUs (AMD EPYC).", "r²SCAN single point with exchange couplings (40 atoms, 45 k-points, spin-polarised): 7.8 min on 16 vCPUs (Intel Xeon).", "UppASD, classical Heisenberg Monte Carlo temperature scan with the model's ground state and spin waves (4 spins and 172 couplings per cell, supercells of some thousands of spins): 2.5 min on 2 vCPUs (AMD EPYC).", "Together these used 2.3 vCPU-hours."]}}